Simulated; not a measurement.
{"formula": "Sc3Co2Si4", "space_group": "C2/m", "property": "surface energy and work function", "of": {"face": "(1 0 0)", "terminations": ["Si, with Sc at 0.27 Å beneath it as cut", "Sc, with Si at 0.88 Å beneath it as cut"]}, "method": {"name": "r²SCAN on a slab", "program": "dft", "known_error": "In our r²SCAN tests, work functions were 0.2 eV too low on average and up to 0.7 (37 faces of 16 crystals), and five elements' mean surface energies within 21% of measurement; compounds' are untested."}, "notes": ["The slab has no spin, so any moment that Co would take up at the face is left out.", "The surface stress is rough: in our test on one face of a metal, it went from 0.8 to 1.9 N/m with the mesh and the thickness.", "The cut breaks 27.5 Sc–Si (2.82 to 3.02 Å), 10.3 Sc–Sc (3.16 to 3.49 Å), 6.9 Sc–Co (2.97 Å) and 3.4 Si–Si (2.63 Å) bonds per nm², for the two new faces together.", "The slab's two sides differ, so its energy and stress are their means, and any pair of numbers is in the order of the terminations.", "The slab is bare and stoichiometric. A learned potential (PET-OMat) chose its cut and starting positions, from which r²SCAN relaxed it, with its middle held. A reconstruction may have been missed, and no other thickness was tried.", "The remaining notes are on the crystal's structure and ground state.", "r²SCAN puts the magnetic metals Cr, Fe and Co too low in energy beside many of their compounds, so one that has been made can seem unstable, most of all where that element is among its competing phases."], "structure": {"cell": {"a": 9.893, "b": 3.906, "c": 7.46, "beta": 107.41}, "sites": [["Sc", "2a", 0, 0, 0], ["Sc", "4i", 0.3782, 0, 0.3067], ["Co", "4i", 0.3109, 0, 0.6314], ["Si", "4i", 0.0937, 0, 0.4063], ["Si", "4i", 0.2828, 0, 0.9217]], "relaxed_in": "r²SCAN", "starting_structure": "a calculated one from the Alexandria database", "slab": {"atoms": 27, "thickness_A": 14.2, "surface_cell": {"a": 3.91, "b": 7.46, "gamma": 90.0}}}, "values": {"mean_surface_energy_J_per_m2": 1.63, "work_function_eV": [3.65, 3.23], "mean_tensile_surface_stress_averaged_over_directions_N_per_m": 1.0, "outer_atoms_move_out_from_slab_middle_A": [{"Si": -0.07}, {"Sc": -0.39}]}, "ground_state": {"method": "r²SCAN", "program": "dft", "energy_above_hull_meV_per_atom": 24, "magnetic_order": "none"}, "notes_on_the_results": {"notes": ["Another cut of this face gives 1.64 J/m²."]}, "run_times": {"this_property": ["The learned potential PET-OMat, first guess at the structure, which DFT may not use (9 atoms): 6 s on 4 vCPUs (Intel Xeon).", "The learned potential PET-OMat, screening and relaxations of candidate slabs, 3 runs (at most 112 atoms): from 24 s (1 face) to 3.6 min (17 faces) on 16 vCPUs, summing to 4.5 min.", "r²SCAN relaxation in a fixed cell, 4 runs (cell with vacuum): from 35 s (18 atoms, 100 k-points, 5 steps) to 4.4 min (54 atoms, 30 k-points, 6 steps) on 16 vCPUs (Intel Xeon), summing to 7.4 min.", "r²SCAN single point, 8 runs: from 26 s (9 atoms, 1,568 k-points) to 1.9 min (54 atoms, 56 k-points, cell with vacuum) on 16 vCPUs (Intel Xeon), summing to 7.8 min.", "Together these used 5.3 vCPU-hours.", "These runs were for 4 cuts of its faces together."]}}